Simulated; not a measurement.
{"formula": "ZnWO4", "space_group": "P2/c", "property": "point defect", "of": {"defect": "interstitial H"}, "method": {"name": "DD-RSH-CAM supercell at one k-point, with the atoms held where r²SCAN left them after a search in PBEsol, and corrected for its size", "program": "VASP 6.6.1, with our DFT code for the band gap and the permittivities, and pydefect 0.10.1 for the correction", "known_error": "This sort of defect wasn't checked systematically, but donors' levels deeper than 0.1 eV were 0.4 eV from measured ones on average, and anion vacancies' 0.2 eV."}, "notes": ["Charges from +1 to −1 were calculated, in a supercell of 96 atoms whose images lie 11.0 Å apart. There, at one mean-value k-point, away from Γ, VASP relaxed twelve defect structures with PBEsol, and then, with r²SCAN, the best at each charge that the defect held. A relaxation stops, often at its first step in the second functional, once it is predicted to gain under 4 meV more in the first or 8 meV in the second, and that gain is counted. One that runs out of steps may have up to 50 meV left. The size correction (after Kumagai and Oba) uses a static permittivity of 14 to 22 by axis.", "VASP then ran DD-RSH-CAM on four of the defect's structures and on the perfect cell, with the atoms held. Those are the states that were stable in r²SCAN or might become so, and the hybrid hasn't tested any other charge. The valence-band top is the perfect cell's highest level, moved by r²SCAN's step from its k-point to the true top, and the gap of 5.5 eV is DD-RSH-CAM's by our DFT code. These values leave out spin–orbit coupling, which hardly changes the ground state's gap. DD-RSH-CAM's share of exact exchange falls from 100% at short range to 20% at long range, which is the inverse of the crystal's electronic permittivity, and is half way between at 0.3 Å. Where a band edge is made of d levels whose shell isn't full, DD-RSH-CAM's gap can be far too wide: by 1 to 3 eV in the monoxides from MnO to NiO (Liu et al., 2020, J. Phys.: Condens. Matter 32, 015502). In our tests it is 0.7 eV too wide in TiO₂, whose shell is empty, and in LiCoO₂, whose cobalt has no moment, it is 6.5 eV where HSE06 gives 4.2.", "Only its likeliest places were calculated, so a lower one may have been missed. Only the nearest neighbours are listed, so longer bonds may be left out.", "The remaining notes are on the crystal's structure and ground state.", "In a wide-gap oxide of Ti, V, Nb, Ta, Mo or W, the gap in r²SCAN is typically 0 to 15% below the measured edge of absorption, by our tests."], "caution": "The crystal's structure or ground state is in some doubt; see the notes after the results.", "structure": {"cell": {"a": 4.675, "b": 5.725, "c": 4.912, "beta": 90.56}, "sites": [["Zn", "2e", 0, 0.1795, 0.25], ["W", "2f", 0.5, 0.683, 0.25], ["O", "4g", 0.2438, 0.124, 0.5969], ["O", "4g", 0.2832, 0.394, 0.0635]], "relaxed_in": "r²SCAN", "starting_structure": "a measured one from the Crystallography Open Database"}, "values": {"host_band_gap_eV": 5.48, "stable_charges": [1, 0], "further_charges_may_be_stable": true, "transition_levels": [{"charges": "+1/0", "above_valence_band_eV": 4.52, "below_conduction_band_eV": 0.96}]}, "ground_state": {"method": "r²SCAN", "program": "our DFT code", "energy_above_hull_meV_per_atom": 0, "magnetic_order": "none"}, "notes_on_the_results": {"notes": ["As the Fermi level rises through the gap, the defect's charge goes from +1 to 0. (+1/0) lies 4.52 eV above the valence-band top and 0.96 eV below the conduction-band bottom. No negative state was found to be stable in the gap (but no starting structure put a second electron into the first one's distortion).", "Counting from the valence-band top, the study from r²SCAN's energies, in HSE06's gap of 4.4 eV, has (+1/0) at 3.92 eV. That puts (+1/0) 0.47 eV below HSE06's conduction-band bottom. That study's energy at a charge of 0 isn't plain r²SCAN's, whose self-interaction tends to spread a carrier. The trapped electron's energy is taken from its orbital, as calculated in the same structure without that carrier.", "At a charge of +1, it has 1 O at 1.04 Å. At a charge of 0, with one unpaired electron and 77% of the atoms' spin on one W, it has 1 O at 1.01 Å.", "With self-interaction taken out, the study in r²SCAN traps an electron 0.47 eV from the conduction-band bottom, at a charge of 0. Methods can differ by half an eV or more on such a carrier, even on one structure.", "The remaining notes are on the crystal's structure and ground state.", "Learned potentials relaxed some other structures of this formula and put them higher, and DFT didn't calculate them, so one may still be lower."]}, "run_times": {"this_property": ["Our DFT code, r²SCAN DFPT permittivity and Born charges with their ground state (12 atoms, 72 k-points, further k-points of its own for the field's response): 13 s on 4 vCPUs (Intel Xeon 6975P-C).", "Our DFT code, RPA@r²SCAN dielectric matrix at one q-point with its ground state (12 atoms, 4 k-points, 1,180 empty bands, 150 eV screening cutoff): 11 s on 16 vCPUs (AMD EPYC).", "Our DFT code, DD-RSH-CAM single point (12 atoms, 48 k-points): 24 s on 16 vCPUs (AMD EPYC).", "Our DFT code, DD-RSH-CAM's screened stand-in single point with band energies (12 atoms, 48 k-points, bands at 5 k-points): 52 s on 16 vCPUs (AMD EPYC).", "Our DFT code, r²SCAN single point (12 atoms, 72 k-points): 9 s on 4 vCPUs (Intel Xeon Platinum 8259CL).", "Our DFT code, HSE06 single point with band energies (12 atoms, 48 k-points, bands at 5 k-points): 36 s on 16 vCPUs (AMD EPYC).", "Our DFT code, r²SCAN single point with band energies (12 atoms, 160 k-points, bands at 4 k-points): 10 s on 4 vCPUs (Intel Xeon 6975P-C).", "Our DFT code, r²SCAN DFPT Γ-point phonons, permittivity and Born charges with their ground state (12 atoms, 72 k-points, further k-points of its own for the field's response): 55 s on 4 vCPUs (Intel Xeon 6975P-C).", "pydefect, finite-size charge corrections, 21 runs: 2 to 4 s each on 4 vCPUs, summing to 53 s.", "Its runs, timed or not, include those on the perfect crystal, and the semilocal search for the defect's structures."]}}